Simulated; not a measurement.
{"formula": "LaBiSnO6", "space_group": "P-31c", "property": "infrared spectrum", "method": {"name": "r²SCAN, from the harmonic vibrations at Γ and the Born charges", "program": "dft", "known_error": "In our tests of r²SCAN on 200 measured infrared and Raman lines of 41 crystals, half of the frequencies were within 1.6% and nine in ten within 7%, soft ones worst, but no intensity was compared with a measurement."}, "notes": ["By symmetry, the optical modes are 3A1g + 8Eg, seen in Raman spectra alone; 5A2u + 9Eu, seen in infrared spectra alone; and 4A1u + 5A2g, seen in neither.", "Only a few kinds of bond are examined in naming a mode's motion, so it may also stretch others.", "The lines are at their harmonic, transverse frequencies. Stability away from Γ wasn't calculated. Intensities are areas, averaged over directions and for a mole of the formula as it's written. A relative one has the largest as 100, and is null where symmetry forbids the line. Brackets give the direction of the field that is absorbed. Only the main shares of the kinetic energy are given.", "The values leave out spin–orbit coupling.", "The remaining notes are on the crystal's structure and ground state.", "The gap in r²SCAN is typically 20 to 30% too narrow, by our tests."], "values": {"infrared_active_lines": 14, "strongest_line_cm-1": 441, "its_intensity_km_per_mol": 2565, "total_intensity_km_per_mol": 6809, "highest_polar_longitudinal_frequency_cm-1": 622, "lines": [{"frequency_cm-1": 72, "symmetry": "Eg", "relative_intensity": null, "raman_active": true, "kinetic_energy": "Bi 52%, Sn 28%, O 20%"}, {"frequency_cm-1": 95, "symmetry": "A2g", "relative_intensity": null, "raman_active": false, "kinetic_energy": "Bi 86%"}, {"frequency_cm-1": 97, "symmetry": "Eu (⊥ c)", "relative_intensity": 0, "raman_active": false, "kinetic_energy": "La 97%"}, {"frequency_cm-1": 115, "symmetry": "A2g", "relative_intensity": null, "raman_active": false, "kinetic_energy": "Sn 83%"}, {"frequency_cm-1": 116, "symmetry": "A2u (∥ c)", "relative_intensity": 0, "raman_active": false, "kinetic_energy": "Sn 54%, Bi 40%"}, {"frequency_cm-1": 118, "symmetry": "Eu (⊥ c)", "relative_intensity": 14, "raman_active": false, "kinetic_energy": "La 75%"}, {"frequency_cm-1": 121, "symmetry": "A2u (∥ c)", "relative_intensity": 10, "raman_active": false, "kinetic_energy": "La 61%, O 29%"}, {"frequency_cm-1": 165, "symmetry": "Eu (⊥ c)", "relative_intensity": 0, "raman_active": false, "kinetic_energy": "O 94%"}, {"frequency_cm-1": 171, "symmetry": "A1u", "relative_intensity": null, "raman_active": false, "kinetic_energy": "La 98%"}, {"frequency_cm-1": 197, "symmetry": "Eg", "relative_intensity": null, "raman_active": true, "kinetic_energy": "O 79%"}, {"frequency_cm-1": 241, "symmetry": "A2u (∥ c)", "relative_intensity": 2, "raman_active": false, "kinetic_energy": "O 73%"}, {"frequency_cm-1": 247, "symmetry": "Eu (⊥ c)", "relative_intensity": 16, "raman_active": false, "kinetic_energy": "Bi 39%, O 39%, Sn 20%"}, {"frequency_cm-1": 256, "symmetry": "Eg", "relative_intensity": null, "raman_active": true, "kinetic_energy": "Sn 37%, Bi 33%, O 30%"}, {"frequency_cm-1": 257, "symmetry": "Eu (⊥ c)", "relative_intensity": 30, "raman_active": false, "kinetic_energy": "O 58%, Sn 39%"}, {"frequency_cm-1": 272, "symmetry": "A1u", "relative_intensity": null, "raman_active": false, "kinetic_energy": "O 100%"}, {"frequency_cm-1": 275, "symmetry": "Eg", "relative_intensity": null, "raman_active": true, "kinetic_energy": "O 83%, Sn 16%"}, {"frequency_cm-1": 276, "symmetry": "A2g", "relative_intensity": null, "raman_active": false, "kinetic_energy": "O 89%"}, {"frequency_cm-1": 309, "symmetry": "A1g", "relative_intensity": null, "raman_active": true, "kinetic_energy": "O 100%"}, {"frequency_cm-1": 417, "symmetry": "Eu (⊥ c)", "relative_intensity": 10, "raman_active": false, "kinetic_energy": "O 99%", "motion": "stretches Sn–O"}, {"frequency_cm-1": 430, "symmetry": "Eg", "relative_intensity": null, "raman_active": true, "kinetic_energy": "O 100%", "motion": "stretches Sn–O"}, {"frequency_cm-1": 441, "symmetry": "Eu (⊥ c)", "relative_intensity": 100, "raman_active": false, "kinetic_energy": "O 91%", "motion": "stretches Bi–O"}, {"frequency_cm-1": 457, "symmetry": "A2u (∥ c)", "relative_intensity": 64, "raman_active": false, "kinetic_energy": "O 79%"}, {"frequency_cm-1": 465, "symmetry": "Eg", "relative_intensity": null, "raman_active": true, "kinetic_energy": "O 91%", "motion": "stretches Bi–O"}, {"frequency_cm-1": 473, "symmetry": "Eu (⊥ c)", "relative_intensity": 20, "raman_active": false, "kinetic_energy": "O 98%", "motion": "stretches Bi–O"}, {"frequency_cm-1": 474, "symmetry": "Eg", "relative_intensity": null, "raman_active": true, "kinetic_energy": "O 99%", "motion": "stretches Bi–O"}, {"frequency_cm-1": 509, "symmetry": "A2g", "relative_intensity": null, "raman_active": false, "kinetic_energy": "O 95%", "motion": "stretches Sn–O and Bi–O"}, {"frequency_cm-1": 516, "symmetry": "A2u (∥ c)", "relative_intensity": 0, "raman_active": false, "kinetic_energy": "O 96%", "motion": "stretches Bi–O and Sn–O"}, {"frequency_cm-1": 568, "symmetry": "Eu (⊥ c)", "relative_intensity": 0, "raman_active": false, "kinetic_energy": "O 97%"}, {"frequency_cm-1": 571, "symmetry": "A1g", "relative_intensity": null, "raman_active": true, "kinetic_energy": "O 100%", "motion": "stretches Bi–O"}, {"frequency_cm-1": 575, "symmetry": "Eg", "relative_intensity": null, "raman_active": true, "kinetic_energy": "O 97%"}, {"frequency_cm-1": 575, "symmetry": "A1u", "relative_intensity": null, "raman_active": false, "kinetic_energy": "O 100%", "motion": "stretches Bi–O"}, {"frequency_cm-1": 615, "symmetry": "A1u", "relative_intensity": null, "raman_active": false, "kinetic_energy": "O 98%", "motion": "stretches Sn–O"}, {"frequency_cm-1": 619, "symmetry": "A1g", "relative_intensity": null, "raman_active": true, "kinetic_energy": "O 100%"}, {"frequency_cm-1": 624, "symmetry": "A2g", "relative_intensity": null, "raman_active": false, "kinetic_energy": "O 88%", "motion": "stretches Bi–O and Sn–O"}]}, "structure": {"cell": {"a": 5.469, "c": 10.428}, "sites": [["La", "2b", 0, 0, 0], ["Bi", "2c", "1/3", "2/3", 0.25], ["Sn", "2d", "2/3", "1/3", 0.25], ["O", "12i", 0.0045, 0.3656, 0.64]], "relaxed_in": "r²SCAN", "starting_structure": "a calculated one from the Alexandria database"}, "ground_state": {"method": "r²SCAN", "program": "dft", "energy_above_hull_meV_per_atom": 36, "magnetic_order": "none"}, "notes_on_the_results": {"notes": ["The Born charges, as means over directions and each element's atoms, are 4.56 for La, 4.52 for Bi, 3.92 for Sn and −2.17 for O. A line's dipole needn't follow from the mean Born charges, since their principal values run from 2.73 to 4.52 for Sn and from −2.89 to −1.24 for O."]}, "run_times": {"this_property": ["r²SCAN DFPT Γ-point phonons, permittivity and Born charges with their ground state (18 atoms, 75 k-points, further k-points of its own for the field's response): 56 s on 16 vCPUs (Intel Xeon)."]}}